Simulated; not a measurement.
{"formula": "EuThSi2O7", "space_group": "C2", "property": "refractive index and optical absorption", "method": {"name": "r²SCAN by independent particles, moved to HSE06's gap, without excitons, local fields, phonons or spin–orbit coupling", "program": "dft", "known_error": "In our test on PbTe, whose gap spin–orbit coupling nearly closes, this method falsely made it a solar cell of 28% efficiency."}, "notes": ["Spin–orbit coupling, which is left out, narrows the band gap by an estimated 0.25 eV, and may move the onsets by as much.", "The onsets share the error of HSE06's gap. In our tests on three rock-salt chalcogenides of divalent europium, HSE06's gap was 1 to 1.5 eV narrower than the measured one, and we have no test on its other compounds.", "The remaining notes are on the crystal's structure and ground state.", "r²SCAN can make the volume of a compound of divalent Eu 5% too small.", "r²SCAN puts europium's filled 4f states too high, so the real gap may be much wider than r²SCAN's.", "With spin–orbit coupling a gap in r²SCAN is usually too narrow, so it needn't be nearer the real one than the gap without.", "r²SCAN can choose the wrong magnetic order, or give one to a crystal that really has none."], "caution": "Some of these results are doubtful; see the notes after them.", "values": {"refractive_index_at_long_wavelengths": 1.76, "electronic_permittivity": 3.11, "refractive_index_at_589_nm": 1.81, "refractive_index_at_589_nm_by_polarisation": {"nearly perpendicular to the ab plane": 1.75, "along b": 1.83, "at 4° from a": 1.85}, "birefringence_at_long_wavelengths": 0.077, "birefringence_at_589_nm": 0.1, "abbe_number": null, "onset_of_direct_absorption_at_1_per_μm_eV": 3.09, "onset_above_band_gap_eV": 0.69, "onset_of_direct_absorption_at_10_per_μm_eV": 3.24, "direct_absorption_at_589_nm_per_μm": 0, "efficiency_of_an_ideal_solar_cell_0.5_μm_thick_by_direct_absorption_percent": 6.8}, "structure": {"cell": {"a": 7.221, "b": 9.359, "c": 4.803, "beta": 100.77}, "sites": [["Eu", "2a", 0, 0, 0], ["Th", "2a", 0, 0.6056, 0], ["Si", "4c", 0.2097, 0.2906, 0.4221], ["O", "2b", 0, 0.2607, 0.5], ["O", "4c", 0.1371, 0.7935, 0.2843], ["O", "4c", 0.2085, 0.4384, 0.2425], ["O", "4c", 0.2452, 0.6544, 0.7669]], "relaxed_in": "r²SCAN", "starting_structure": "a calculated one from the Alexandria database"}, "ground_state": {"method": "r²SCAN", "program": "dft", "energy_above_hull_meV_per_atom": 52, "magnetic_order": "ferromagnetic", "kind_of_order_is_decided_in_this_method": false}, "notes_on_the_results": {"notes": ["Spin–orbit coupling takes much of r²SCAN's gap, so this spectrum, which lacks it, may be far from the real one.", "Every transition is moved up by 1.88 eV, which makes the least direct gap 2.42 eV, as in HSE06. That is also its band gap, to within 0.02 eV.", "The transition across r²SCAN's least direct gap, at Γ, is forbidden or nearly so: its Kane energy 2|p|²/m is under 0.01 eV. No transition at that point up to 3.0 eV higher has a mean Kane energy of 1 eV.", "Direct absorption that is under 1 per μm, but can still matter in a thick piece, begins at the least direct gap of 2.42 eV.", "Some polarisation reaches 1 per μm at 2.98 eV, and at 3.14 eV all of them do, a spread of 0.16 eV. The first polarisation lies at 38° from a and the last at 43° from c, 84° apart.", "Up to 9 eV, the mean ε₂, smoothed by 0.1 eV, has a peak of 1.0 at 3.8 eV.", "The mean index rises by 0.0617 from 656 to 486 nm, for an Abbe number of 13.1, which doesn't count, since the crystal absorbs at or near those wavelengths.", "Sunlight (AM1.5G) offers 7.5 mA/cm² above the band gap of 2.40 eV, of which a film 500 nm thick on a mirror, with no reflection at its front, absorbs 3.6. With only the radiative loss of a perfect absorber with that gap, a film's efficiency would be 6.8%. That is as uncertain as the absorption near the edge.", "The shift exceeds the gap that it corrects, so the strength of the absorption near the edge is uncertain. Where that absorption is strong, the index is uncertain too, even at long wavelengths. In a magnet one shift for all transitions is crude, and those within an ion's own shell, which colour many such crystals, are missing. r²SCAN misplaces the f levels of Eu, so the transitions from or to them are unreliable.", "The remaining notes are on the crystal's structure and ground state.", "The magnetic order is undecided, since the lowest states are too close to rank with confidence."]}, "run_times": {"this_property": ["HSE06 single point with band energies (11 atoms, 54 k-points, bands at 4 k-points, spin-polarised): 29 s on 16 vCPUs (Intel Xeon).", "r²SCAN single point with independent-particle optics (11 atoms, 256 k-points, 64-point k-mesh for the optics, 102 bands, k·p interpolation between the k-points, spin-polarised): 44 s on 16 vCPUs (Intel Xeon).", "r²SCAN single point with independent-particle optics (11 atoms, 256 k-points, 1 k-point for the optics, 39 empty bands, spin-polarised): 22 s on 16 vCPUs (AMD EPYC).", "Together these used 25 vCPU-minutes."]}}